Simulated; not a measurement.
{"material": "amorphous Ta₂O₅", "defect": "interstitial Ag", "method": "These results are calculated by density functional theory, in the hybrid HSE06 unless a key names another functional. The film is modelled by 6 periodic cells, with no surface, which were chosen from 8 for a low energy and a wide gap. First the learned potential PET-MAD-S 1.6 quenched them from the melt at about 70 K/ps, with springs to keep hot anions from pairing. r²SCAN then aged each by keeping whichever of over 100 local disturbances lowered it, and r²SCAN+rVV10 relaxed it to zero stress. Plain r²SCAN then relaxed its atoms once more. Each site is a random hollow of a cell. The film only relaxes about the defect, and isn't melted or annealed with it, so an impurity that was there during growth may be bonded otherwise. The search can move the defect by a bond or more, and to another place at each charge. Our plane-wave PAW DFT code relaxed each charge at fixed volume and spin, first in r²SCAN (500 eV) from distorted starts and from the neighbouring charges' structures, and then in HSE06 (450 eV) from the best of those, and at some sites also from the bond that two holes make in the cell with nothing added, at Γ. Spin–orbit coupling and zero-point motion are left out. Charged cells have Kumagai and Oba's correction, and vertical levels that of Gake et al., both in our own code, with the film's dielectric constants from perturbation theory in r²SCAN, at Γ in one to three of its cells. A carrier that is trapped away from the defect gets a point charge of its own, even in a neutral cell. Where such a neutral has one pair and no spin, the defect's point charge is shifted by the dipole of the ions' moves. With a distant carrier the correction is rough, and can be off by more than the error stated below.", "known_error": "In our tests, mostly on vacancies, H and main-group guests in oxides and nitrides, a site's thermodynamic level in HSE06 moved by 0.05 eV in VASP at the same structures (root mean square), by 0.2 in a cell four times as large, and by 0.2 with 60% more starts, which moved a mean of six sites by 0.1. Most hardly moved, and a few by 1 eV or more. Those starts moved HSE06's vertical levels by 0.4 eV, and formation energies in both HSE06 and r²SCAN by 0.2, apart from two sites in Si₃N₄. Where we compared them, HSE06's gaps of such cells lay from about 1.5 eV under measured ones (SiO₂ and AlN) to about 1 over (Nb₂O₅), so whether a level near an edge is in a real film's gap isn't settled.", "check_against_measurements": "In HSE06, eleven vertical levels in amorphous oxides were 0.9 eV from measured absorption, photoemission and detrapping energies (root mean square), which misses our bar of 0.6, though an absorption also has the attraction that these leave out. The error in a change was 1.2 eV, against 2.1 for predicting none. HSE06's thermodynamic levels in two silicate glasses failed against redox potentials in melts: under 80% of pairs were in order, and changes were worse than predicting none. A melt compensates each charge and these cells don't, and the errors follow the defect's charge, by about 1 eV for each unit.", "definitions": "A level is the Fermi level at which two relaxed charges are equal in energy, whatever barrier lies between them. A vertical level keeps the atoms of its first charge, and has no attraction between electron and hole. Each method's edges are its own highest filled and lowest empty levels of the same cell with nothing added. They can be tail states, and they and the film's own traps can lie on the miscoordinated atoms that a fast quench leaves. U is the level at which a charge gains an electron less that at which it loses one. It is given only at sites where every carrier is on or beside the defect, and the spin on the Ag changes in both steps with no bond between anions made or broken, so its mean needn't be the difference of the mean levels. A carrier counts as spread if under about half of it lies in a sphere of 15 atoms' volume. So small a cell can't hold a shallow, hydrogen-like state. A state with no unpaired electron is spin-restricted. Each method has its own state of each charge, which is the lowest that it found before any correction, except that one with a spread carrier has to be 0.7 eV lower to count, and one with a carrier trapped elsewhere 0.5 eV. Charges that weren't tried can be lower, as the film itself can trap further carriers. A bond is any contact within 0.45 Å of the covalent radii's sum that no third atom bridges at over 80°. But two cations, or two anions, that have two N or O neighbours in common count as bonded only if they share a filled orbital near the gap. Formation energies have the Fermi level at the method's own valence edge, and exchange atoms with fcc Ag. They leave out what the glass itself gained, where undoing the defect shows a gain. If the Ag held all the change, its formal valence would be the charge. An atom's spin or share is that in its Voronoi cell. Where a state lists contacts between the film's cations, two that have an N or O neighbour in common appear only if they share a filled orbital near the gap. A real bond can be missing from that list.", "charges_tried": ["+3", "+2", "+1", "0", "−1"], "site": "3 of 6", "place_angstrom": [6.76, 4.41, 5.29], "the_host_cells_atoms_by_number_of_bonds_in_r2scan": {"O": {"2": 53, "3": 22}, "Ta": {"5": 11, "6": 16, "7": 3}}, "structure_before_relaxing_made_from_the_r2scan_host": {"lattice_angstrom": [[11.624, -0.407, 0.183], [-0.397, 11.579, -0.076], [0.184, -0.077, 10.814]], "positions_angstrom": {"O1": [2.91, 5.74, 5.23], "O2": [9.47, 3.87, 9.41], "O3": [9.46, 6.57, 5.04], "O4": [4.05, 11.35, 11.11], "O5": [1.87, 8.79, 4.01], "O6": [4.8, 4.68, 3.79], "O7": [8.58, 9.22, 6.25], "O8": [9.9, 10.97, 2.96], "O9": [0.18, 5.49, 5.6], "O10": [2.19, 9.93, 1.69], "O11": [-0.23, 8.32, 6.18], "O12": [9.39, 3.57, 1.46], "O13": [-0.16, 4.14, 3.32], "O14": [2.23, 11.22, 5.72], "O15": [3.24, 1.93, 1.43], "O16": [4.48, 6.99, 6.96], "O17": [4.44, 8.81, 9.88], "O18": [5.48, 8.97, 5.09], "O19": [1.56, 3.87, 1.14], "O20": [4.92, 6.21, 9.63], "O21": [5.24, 0.93, 8.6], "O22": [9.74, 9.31, 0.92], "O23": [8.48, 1.84, 3.33], "O24": [10.16, 2.31, 7.24], "O25": [7.59, 8.34, 3.46], "O26": [4.18, 1.59, 3.75], "O27": [10.09, -0.37, 7.92], "O28": [4.41, 3.44, 9.27], "O29": [1.49, 6.33, 2.96], "O30": [11.2, 1.51, 1.53], "O31": [-0.09, 6.08, 8.19], "O32": [5.13, 4.33, 6.66], "O33": [-0.27, 8.4, 2.58], "O34": [5.94, 2.55, 2.35], "O35": [7.23, 10.84, 2.43], "O36": [6.73, 3.68, 8.77], "O37": [1.76, 13.21, -1.05], "O38": [2.32, 7.27, 9.05], "O39": [6.88, 7.98, 7.79], "O40": [6.9, 8.16, 10.64], "O41": [7.65, 4.67, 3.51], "O42": [7.25, 4.02, 0.59], "O43": [9.58, 0.05, 10.85], "O44": [4.47, 10.83, 3.06], "O45": [11.07, 4.9, 0.4], "O46": [9.02, 6.4, 2.07], "O47": [0.69, 7.58, 11.17], "O48": [9.08, 4.74, 6.98], "O49": [2.39, 8.75, 6.8], "O50": [6.99, 10.84, 4.9], "O51": [8.37, 1.56, 9.04], "O52": [4.29, 4.05, 0.85], "O53": [3.9, 2.04, 6.41], "O54": [9.53, 7.35, 7.84], "O55": [-0.35, 10.74, 5.89], "O56": [5.95, 5.96, 11.87], "O57": [0.88, 0.93, 7.91], "O58": [3.18, -1.08, 8.9], "O59": [7.08, 11.04, 7.51], "O60": [3.07, 7.34, 1.13], "O61": [5.25, 8.53, 2.11], "O62": [0.72, -0.31, 0.19], "O63": [7.61, 5.75, 9.79], "O64": [0.04, 9.92, 8.49], "O65": [0.96, 2.04, 5.49], "O66": [4.92, 9.73, 7.63], "O67": [6.52, 6.42, 5.03], "O68": [2.02, 0.41, 3.39], "O69": [6.92, -0.78, 10.13], "O70": [1.96, 4.55, 9.61], "O71": [7.03, 2.34, 6.74], "O72": [9.84, 0.5, 5.37], "O73": [8.9, 9.35, 9.11], "O74": [9.72, 6.78, 10.38], "O75": [2.49, 3.43, 3.85], "Ta76": [10.29, 7.63, 1.27], "Ta77": [10.3, 11.22, 1.13], "Ta78": [0.98, 6.12, 9.67], "Ta79": [8.75, 0.09, 3.91], "Ta80": [5.81, 4.73, 10.26], "Ta81": [4.82, 5.68, 5.52], "Ta82": [10.14, 9.24, 7.38], "Ta83": [10.43, 6.03, 6.7], "Ta84": [1.26, 9.54, 5.57], "Ta85": [11.37, 3.35, 1.74], "Ta86": [1.44, 5.05, 4.26], "Ta87": [9.15, 4.9, 10.83], "Ta88": [5.32, 2.56, 7.62], "Ta89": [5.12, -0.74, 9.55], "Ta90": [1.64, 8.18, 2.1], "Ta91": [2.95, 3.08, 10.59], "Ta92": [7.98, 7.63, 9.27], "Ta93": [4.91, 7.6, 0.51], "Ta94": [6.03, 9.7, 3.36], "Ta95": [8.53, -0.27, 9.2], "Ta96": [7.65, 3.27, 2.39], "Ta97": [1.54, -0.26, 9.19], "Ta98": [6.67, 9.5, 6.53], "Ta99": [4.18, 3.25, 2.73], "Ta100": [2.67, 1.37, 5.02], "Ta101": [3.47, 0.06, 2.2], "Ta102": [11.16, 0.83, 6.7], "Ta103": [8.04, 6.6, 3.88], "Ta104": [8.47, 3.08, 7.84], "Ta105": [3.69, 8.22, 8.07], "Ag106": [6.76, 4.41, 5.29]}}, "gap_in_hse06_ev": 4.79, "gap_in_r2scan_ev": 3.71, "levels": [{"charges": "+3/+2", "above_valence_edge_in_hse06_ev": 1.52, "below_conduction_edge_in_hse06_ev": 3.27, "above_valence_edge_in_r2scan_ev": 0.22, "notes_on_hse06": ["Here a carrier lies mainly on the film's atoms beyond the defect's first neighbours at charge +3, in a trap that the film has anyway or that the defect made."]}, {"charges": "+2/+1", "above_valence_edge_in_hse06_ev": 0.8, "below_conduction_edge_in_hse06_ev": 3.99, "above_valence_edge_in_r2scan_ev": 0.32}, {"charges": "+1/0", "above_valence_edge_in_hse06_ev": 4.68, "below_conduction_edge_in_hse06_ev": 0.11, "above_valence_edge_in_r2scan_ev": 3.81}, {"charges": "0/−1", "above_valence_edge_in_hse06_ev": 3.56, "below_conduction_edge_in_hse06_ev": 1.24, "above_valence_edge_in_r2scan_ev": 2.77}, {"charges": "+3/+1", "above_valence_edge_in_hse06_ev": 1.16, "below_conduction_edge_in_hse06_ev": 3.63, "above_valence_edge_in_r2scan_ev": 0.27, "notes_on_hse06": ["Here a carrier lies mainly on the film's atoms beyond the defect's first neighbours at charge +3, in a trap that the film has anyway or that the defect made."]}, {"charges": "+1/−1", "above_valence_edge_in_hse06_ev": 4.12, "below_conduction_edge_in_hse06_ev": 0.67, "above_valence_edge_in_r2scan_ev": 3.29}], "vertical_levels": [{"from_charge": "+2", "to_charge": "+1", "above_valence_edge_in_hse06_ev": 2.13, "below_conduction_edge_in_hse06_ev": 2.66}, {"from_charge": "+1", "to_charge": "+2", "above_valence_edge_in_hse06_ev": -0.27, "below_conduction_edge_in_hse06_ev": 5.06, "notes_on_hse06": ["Here it lies within the valence band."]}, {"from_charge": "0", "to_charge": "+1", "above_valence_edge_in_hse06_ev": 2.9, "below_conduction_edge_in_hse06_ev": 1.9}, {"from_charge": "0", "to_charge": "−1", "above_valence_edge_in_hse06_ev": 4.86, "below_conduction_edge_in_hse06_ev": -0.07, "notes_on_hse06": ["Here it lies within the conduction band."]}, {"from_charge": "−1", "to_charge": "0", "above_valence_edge_in_hse06_ev": 2.16, "below_conduction_edge_in_hse06_ev": 2.63}], "u_by_charge_in_hse06_ev": {"+1": 3.88, "0": -1.12}, "states_in_hse06": [{"charge": "+3", "unpaired_electrons": 0, "carriers": "some trapped elsewhere in the film", "lowest_of_the_charges_tried_at_fermi_levels": "below 1.16 eV", "formation_energy_in_r2scan_ev": -1.96, "correction_included_in_hse06_ev": 1.24, "bonds_of_the_added_Ag": "O at 2.20, O at 2.23, O at 2.29 Å", "new_bonds_between_anions": ["O52–O56 at 1.44 Å"], "trapped_pairs": [{"what": "two holes, in a new bond", "mainly_on": [{"atom": "O52", "from_the_added_atom_angstrom": 5.7, "bonds": "O at 1.44, Ta at 2.06, Ta at 2.27 Å"}, {"atom": "O56", "from_the_added_atom_angstrom": 6.3, "bonds": "O at 1.44, Ta at 2.15, Ta at 2.17 Å"}]}], "other_minima": [{"uncorrected_energy_over_this_in_hse06_ev": 0.58, "unpaired_electrons": 2}, {"uncorrected_energy_over_this_in_hse06_ev": 0.75, "unpaired_electrons": 0, "carriers": "on or beside the defect"}], "unpaired_electrons_tried_in_either_method": [0, 2], "starts": {"HSE06": 3, "r²SCAN": 26}, "largest_force_ev_per_angstrom": 0.03, "relaxed_positions_of_atoms_that_moved_over_0.15_angstrom": {"O4": [4.03, 11.51, 11.09], "O6": [4.82, 4.88, 3.86], "O10": [2.23, 9.75, 1.68], "O14": [2.15, 11.25, 5.47], "O15": [3.59, 2.58, 1.28], "O16": [4.39, 7.11, 7.03], "O23": [8.51, 1.71, 3.21], "O25": [7.53, 8.16, 3.41], "O26": [4.45, 1.91, 4.13], "O28": [4.51, 3.47, 9.47], "O32": [4.97, 4.41, 6.76], "O35": [7.31, 10.66, 2.43], "O40": [6.84, 8.03, 10.73], "O41": [7.74, 4.53, 3.61], "O52": [4.72, 4.72, 1.15], "O53": [3.79, 2.05, 6.58], "O56": [5.76, 5.79, 12.09], "O67": [6.58, 6.35, 5.17], "O68": [2.42, 0.73, 3.16], "Ta79": [8.84, -0.01, 3.84], "Ta80": [5.98, 4.72, 10.21], "Ta81": [4.77, 5.79, 5.63], "Ta90": [1.55, 7.99, 2.14], "Ta93": [4.74, 7.66, 0.42], "Ta94": [6.12, 9.51, 3.34], "Ta99": [4.3, 3.35, 2.91], "Ta101": [3.57, -0.29, 2.11], "Ta103": [8.04, 6.45, 3.96], "Ta105": [3.56, 8.38, 8.07], "Ag106": [6.16, 0.96, 5.14]}}, {"charge": "+2", "unpaired_electrons": 1, "carriers": "on or beside the defect", "formation_energy_in_r2scan_ev": -1.75, "correction_included_in_hse06_ev": 0.79, "bonds_of_the_added_Ag": "O at 2.02, O at 2.09, O at 2.22 Å", "atoms_with_most_spin": [{"atom": "Ag106", "spin": 0.49}, {"atom": "O44", "spin": 0.17, "from_the_added_atom_angstrom": 2.2, "bonds": "Ta at 1.90, Ta at 2.17, Ag at 2.22 Å"}, {"atom": "O26", "spin": 0.13, "from_the_added_atom_angstrom": 2.0, "bonds": "Ta at 1.99, Ag at 2.02, Ta at 2.03 Å"}], "other_minima": [{"uncorrected_energy_over_this_in_hse06_ev": 2.76, "unpaired_electrons": 1, "carriers": "some trapped elsewhere in the film"}], "unpaired_electrons_tried_in_either_method": [1], "starts": {"HSE06": 2, "r²SCAN": 21}, "largest_force_ev_per_angstrom": 0.028, "relaxed_positions_of_atoms_that_moved_over_0.15_angstrom": {"O6": [4.78, 4.88, 3.69], "O8": [10.05, 10.97, 2.93], "O15": [3.39, 1.9, 1.5], "O26": [4.36, 2.01, 4.23], "O35": [7.42, 10.75, 2.41], "O44": [4.68, 11.14, 3.12], "O53": [3.75, 2.04, 6.66], "O61": [5.15, 8.78, 2.0], "O68": [2.34, 0.56, 3.43], "Ta79": [8.92, 0.09, 3.85], "Ta94": [6.2, 9.6, 3.28], "Ta101": [3.58, -0.02, 2.11], "Ag106": [5.95, 0.88, 4.76]}}, {"charge": "+1", "unpaired_electrons": 0, "carriers": "on or beside the defect", "lowest_of_the_charges_tried_at_fermi_levels": "above 1.16 eV and below 4.12 eV", "formation_energy_in_r2scan_ev": -1.43, "correction_included_in_hse06_ev": 0.33, "bonds_of_the_added_Ag": "O at 2.27, O at 2.30, O at 2.32 Å", "other_minima": [{"uncorrected_energy_over_this_in_hse06_ev": 0.2, "unpaired_electrons": 0}], "unpaired_electrons_tried_in_either_method": [0, 2], "starts": {"HSE06": 2, "r²SCAN": 19}, "largest_force_ev_per_angstrom": 0.027, "relaxed_positions_of_atoms_that_moved_over_0.15_angstrom": {"Ag106": [6.07, 1.13, 5.05]}}, {"charge": "0", "unpaired_electrons": 1, "carriers": "on or beside the defect", "formation_energy_in_r2scan_ev": 2.39, "bonds_of_the_added_Ag": "O at 2.28, O at 2.42, O at 2.54, Ta at 2.87 Å", "atoms_with_most_spin": [{"atom": "Ag106", "spin": 0.3}, {"atom": "Ta79", "spin": 0.15, "from_the_added_atom_angstrom": 2.9, "bonds": "O at 1.88, O at 1.90, O at 1.93, O at 1.96, O at 1.98, Ag at 2.87 Å"}, {"atom": "Ta96", "spin": 0.13, "from_the_added_atom_angstrom": 3.1, "bonds": "O at 1.83, O at 1.87, O at 1.89, O at 2.00, O at 2.02 Å"}, {"atom": "O23", "spin": 0.11, "from_the_added_atom_angstrom": 3.1, "bonds": "Ta at 1.89, Ta at 1.90 Å"}], "other_minima": [{"uncorrected_energy_over_this_in_hse06_ev": -0.15, "unpaired_electrons": 1, "carriers": "some trapped elsewhere in the film"}], "unpaired_electrons_tried_in_either_method": [1], "starts": {"HSE06": 2, "r²SCAN": 19}, "largest_force_ev_per_angstrom": 0.028, "relaxed_positions_of_atoms_that_moved_over_0.15_angstrom": {"O23": [8.78, 1.56, 2.6], "O25": [7.51, 8.15, 3.42], "O30": [11.27, 1.56, 1.39], "O35": [7.34, 10.63, 2.43], "O41": [7.82, 4.51, 3.55], "O67": [6.57, 6.27, 5.06], "Ta96": [7.7, 3.1, 2.38], "Ta103": [8.06, 6.44, 3.88], "Ag106": [6.5, 1.61, 4.76]}}, {"charge": "−1", "unpaired_electrons": 0, "carriers": "on or beside the defect", "lowest_of_the_charges_tried_at_fermi_levels": "above 4.12 eV", "formation_energy_in_r2scan_ev": 5.16, "correction_included_in_hse06_ev": -0.19, "bonds_of_the_added_Ag": "O at 2.10, Ta at 2.67, Ta at 2.71 Å", "unpaired_electrons_tried_in_either_method": [0], "starts": {"HSE06": 1, "r²SCAN": 20}, "largest_force_ev_per_angstrom": 0.015, "relaxed_positions_of_atoms_that_moved_over_0.15_angstrom": {"O6": [4.9, 4.56, 3.85], "O12": [9.45, 3.7, 1.52], "O23": [8.77, 1.34, 2.19], "O25": [7.44, 8.07, 3.36], "O30": [11.31, 1.64, 1.34], "O34": [5.96, 2.45, 2.16], "O35": [7.31, 10.59, 2.4], "O41": [7.82, 4.53, 3.4], "O43": [9.63, -0.01, 10.68], "O58": [3.12, -0.94, 8.92], "O67": [6.61, 6.23, 5.08], "O71": [6.98, 2.4, 6.94], "O72": [9.82, 0.59, 5.24], "Ta77": [10.24, 11.4, 1.15], "Ta79": [8.68, 0.14, 3.77], "Ta87": [9.12, 5.0, 10.96], "Ta88": [5.23, 2.59, 7.75], "Ta94": [6.08, 9.54, 3.35], "Ta96": [7.76, 2.93, 2.34], "Ta103": [8.07, 6.37, 3.84], "Ta104": [8.51, 3.13, 8.03], "Ag106": [7.32, 2.21, 4.88]}}]}